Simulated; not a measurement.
{"series": "Capture at the levels of Cd_Zr in monoclinic ZrO₂", "what_changes": "the charge", "about": "These values are gathered from the members' own records, and the series may have further members that aren't given here. A pair of members is compared in the methods that have both. The methods disagree on it if two put it in opposite orders, each by more than any stated margin, and it's otherwise too close to tell if one is within that margin. Signs are counted likewise. A percentage is null where the mean size is within the margin. Agreement between methods doesn't show that they're right.", "quantities": [{"quantity": "the level above the valence band, in eV", "methods_and_checks": ["DFT, in supercells of 120 to 224 sites, with the screened hybrid HSE06, r²SCAN with 1/ε∞ of exact exchange (DD-r²SCAN), the middle-range hybrid HISS and plain r²SCAN. Each has its own band edges and its own curves, along the line between the two charges' minima. A small v is a vacancy. HSE06's levels passed their lab check, missing 55 measured ones, mostly in Si, Ge and GaN, by 0.13 eV on average (10% of the gap), while HISS's and r²SCAN's failed it. HSE06's differences within a host missed by 0.14 eV, nearly their own mean size, its only three in oxides were about 0.4 eV too shallow, and no gate oxide or silicon nitride was checked."], "members": [{"member": "(+2/+1)", "note": "Its own record has further notes. It's outside the gap in r²SCAN.", "HSE06": 0.34, "DD-r²SCAN": 0.77, "HISS": 0.91}, {"member": "(+1/0)", "note": "Its own record has further notes.", "HSE06": 0.66, "DD-r²SCAN": 1.08, "HISS": 1.2, "r²SCAN": 0.08}, {"member": "(0/-1)", "note": "-1 is never the stable charge. Its own record has further notes.", "HSE06": 1.72, "DD-r²SCAN": 1.84, "HISS": 2.21, "r²SCAN": 0.66}, {"member": "(-1/-2)", "note": "-1 is never the stable charge. Its own record has further notes.", "HSE06": 1.07, "DD-r²SCAN": 1.46, "HISS": 1.59, "r²SCAN": 0.44}]}, {"quantity": "the mean of the two charges' relaxation energies, in eV", "methods_and_checks": ["DFT, in supercells of 120 to 224 sites, with the screened hybrid HSE06, r²SCAN with 1/ε∞ of exact exchange (DD-r²SCAN), the middle-range hybrid HISS and plain r²SCAN. Each has its own band edges and its own curves, along the line between the two charges' minima. A small v is a vacancy. These missed their lab check: 20 in HSE06, mostly in GaN, were too large by 0.17 eV on average (53% of their mean), as an offset and not a factor, though changes within a host were good to 28%."], "members": [{"member": "(+2/+1)", "note": "Its own record has further notes. HSE06's, DD-r²SCAN's and r²SCAN's rest on an extended curve.", "HSE06": 1.12, "DD-r²SCAN": 1.19, "HISS": 1.38, "r²SCAN": 0.31}, {"member": "(+1/0)", "note": "Its own record has further notes. HSE06's and r²SCAN's rest on an extended curve.", "HSE06": 1.18, "DD-r²SCAN": 1.24, "HISS": 1.41, "r²SCAN": 0.81}, {"member": "(0/-1)", "note": "-1 is never the stable charge. Its own record has further notes. HSE06's, DD-r²SCAN's, HISS's and r²SCAN's rest on an extended curve.", "HSE06": 3.3, "DD-r²SCAN": 3.42, "HISS": 3.98}, {"member": "(-1/-2)", "note": "-1 is never the stable charge. Its own record has further notes. r²SCAN's rests on an extended curve.", "HSE06": 1.14, "DD-r²SCAN": 1.2, "HISS": 1.35, "r²SCAN": 0.79}]}, {"quantity": "the classical barrier to capturing an electron, in eV, where the level is in the gap and the curves give one under 2.5", "methods_and_checks": ["DFT, in supercells of 120 to 224 sites, with the screened hybrid HSE06, r²SCAN with 1/ε∞ of exact exchange (DD-r²SCAN), the middle-range hybrid HISS and plain r²SCAN. Each has its own band edges and its own curves, along the line between the two charges' minima. A small v is a vacancy. These missed their lab check: half of 16 in HSE06 were 0.12 to 2.3 eV where the measured activation energy is under 0.09, so a high one doesn't show that the real capture is slow."], "members": [{"member": "(+2/+1)", "note": "Its own record has further notes. HSE06's is over 2.5."}, {"member": "(+1/0)", "note": "Its own record has further notes."}, {"member": "(0/-1)", "note": "-1 is never the stable charge. Its own record has further notes. HSE06's, DD-r²SCAN's, HISS's and r²SCAN's rest on an extended curve.", "HSE06": 0.03, "DD-r²SCAN": 0.0, "HISS": 0.04, "r²SCAN": 0.01}, {"member": "(-1/-2)", "note": "-1 is never the stable charge. Its own record has further notes."}]}, {"quantity": "the classical barrier to capturing a hole, in eV, where the level is in the gap and the curves give one under 2.5", "methods_and_checks": ["DFT, in supercells of 120 to 224 sites, with the screened hybrid HSE06, r²SCAN with 1/ε∞ of exact exchange (DD-r²SCAN), the middle-range hybrid HISS and plain r²SCAN. Each has its own band edges and its own curves, along the line between the two charges' minima. A small v is a vacancy. These missed their lab check: half of 16 in HSE06 were 0.12 to 2.3 eV where the measured activation energy is under 0.09, so a high one doesn't show that the real capture is slow."], "members": [{"member": "(+2/+1)", "note": "Its own record has further notes. HSE06's, DD-r²SCAN's and HISS's rest on an extended curve.", "DD-r²SCAN": 0.03, "HISS": 0.04}, {"member": "(+1/0)", "note": "Its own record has further notes. HSE06's, DD-r²SCAN's, HISS's and r²SCAN's rest on an extended curve.", "HSE06": 0.05, "DD-r²SCAN": 0.0, "HISS": 0.01}, {"member": "(0/-1)", "note": "-1 is never the stable charge. Its own record has further notes. r²SCAN's rests on an extended curve."}, {"member": "(-1/-2)", "note": "-1 is never the stable charge. Its own record has further notes. HSE06's, DD-r²SCAN's, HISS's and r²SCAN's rest on an extended curve.", "HSE06": 0.0, "DD-r²SCAN": 0.03, "HISS": 0.03, "r²SCAN": 0.02}]}]}